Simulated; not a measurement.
{"formula": "NiCoCr4S8", "space_group": "F-43m", "property": "a calculation that gave no result", "of": {"calculation": "piezoelectricity"}, "method": {"name": "piezoelectricity, for the crystal as relaxed in r²SCAN", "program": "dft"}, "notes": ["Perturbation theory here doesn't take r²SCAN with spin. So this calculation moves atoms for the vibrations and the Born charges, and takes the electronic permittivity from HSE06, or failing that from PBEsol. It also repeats the whole in PBEsol, for comparison. But where the gap on the k-mesh is under 0.3 eV, it first relaxes the crystal again, with a U or in PBEsol, and in PBEsol perturbation theory gives everything.", "The remaining notes are on the crystal's structure and ground state.", "r²SCAN's large moments can open a gap in a chalcogenide or pnictide of Fe, Co or Ni that is really a metal, as FeSe is, though a real gap may also be over twice as wide.", "r²SCAN can choose the wrong magnetic order, or give one to a crystal that really has none."], "caution": "The crystal's structure or ground state is in some doubt; see the notes after the results.", "structure": {"cell": {"a": 9.884}, "sites": [["Ni", "4a", 0, 0, 0], ["Co", "4c", 0.25, 0.25, 0.25], ["Cr", "16e", 0.6251, 0.6251, 0.6251], ["S", "16e", 0.3828, 0.3828, 0.3828], ["S", "16e", 0.8676, 0.8676, 0.8676]], "relaxed_in": "r²SCAN", "starting_structure": "a calculated one from the Materials Project"}, "ground_state": {"method": "r²SCAN", "program": "dft", "energy_above_hull_meV_per_atom": 2, "magnetic_order": "ferrimagnetic"}, "notes_on_the_results": {"notes": ["Under a small strain the magnetic atoms' orbitals changed their filling, so the response couldn't be followed.", "The remaining notes are on the crystal's structure and ground state.", "A distortion to a lower symmetry strains the crystal by up to 1.6% and shifts atoms by up to 0.08 Å, which is averaged out in the structure that is given."]}, "run_times": {"this_calculation": ["r²SCAN+U single point, 2 runs (28 atoms, 24 k-points, spin-polarised): 82 s to 1.8 min each on 4 vCPUs (Intel Xeon).", "r²SCAN+U single point, 2 runs (spin-polarised): 19 s (14 atoms, 144 k-points) and 79 s (28 atoms, 128 k-points) on 16 vCPUs (Intel Xeon).", "r²SCAN+U search for the lowest filling of the orbitals (28 atoms, 8 k-points, spin-polarised, light settings): 3.5 min on 4 vCPUs (Intel Xeon).", "r²SCAN+U relaxation, 2 runs (28 atoms, spin-polarised): 63 s (72 k-points, 2 steps) and 74 s (36 k-points, 8 steps) on 16 vCPUs (Intel Xeon).", "r²SCAN+U single point with band energies, 3 runs (14 atoms, 144 k-points, spin-polarised): from 18 s (bands at 15 k-points) to 26 s (bands at 96 k-points) on 16 vCPUs (Intel Xeon), summing to 65 s.", "r²SCAN+U finite-difference Γ-point phonons with their ground state (14 atoms, 108 k-points, spin-polarised): 12 min on 16 vCPUs (Intel Xeon).", "r²SCAN+U single point with Berry-phase polarisation, 37 runs (14 atoms, spin-polarised): from 23 s to 95 s (both of those: 6×6×6 k-mesh) on 16 vCPUs, summing to 33 min.", "r²SCAN+U single point with Berry-phase polarisation (14 atoms, 5×5×5 k-mesh, spin-polarised): 52 s on 4 vCPUs (Intel Xeon).", "HSE06 single point (14 atoms, 3×3×3 k-mesh, spin-polarised): 2.7 min on 16 vCPUs (Intel Xeon).", "HSE06 DFPT permittivity and Born charges with their ground state (14 atoms, 3×3×3 k-mesh, further k-points of its own for the field's response, spin-polarised): 15 min on 32 vCPUs (Intel Xeon).", "Together these used 23 vCPU-hours."]}}